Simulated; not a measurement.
{"formula": "BaSnF6", "space_group": "R-3", "property": "shifts of the vibrations at Γ with pressure", "method": {"name": "harmonic modes at Γ, from force constants by perturbation theory in r²SCAN, in cells with 2% less and more volume, with the shape and atoms relaxed", "program": "The DFT code, with our own scripts for the modes and their slopes", "known_error": "In our tests on 14 insulators without moments, half of 62 measured slopes, all under 10 cm⁻¹ per GPa, were met within 0.4, and nine in ten within 1.1."}, "notes": ["A Grüneisen parameter is −d ln ν/d ln V, and a slope is that times the frequency over the bulk modulus, both at zero pressure and 0 K.", "In our tests, two codes' Grüneisen parameters differed by up to 0.15 for lines above 170 cm⁻¹, and mostly by up to 0.4 for those from 90 to 150, and none under 90 was compared. For a line near 90 cm⁻¹ that pressure softens fast, they were −5.9 and −4.4.", "Polar modes are taken at their transverse frequencies.", "The values leave out spin–orbit coupling.", "The remaining notes are on the crystal's structure and ground state.", "The gap of a halide in r²SCAN is typically 25 to 35% too narrow, by our tests."], "structure": {"cell": {"a": 7.407, "c": 7.383}, "sites": [["Ba", "3a", 0, 0, 0], ["Sn", "3b", 0, 0, 0.5], ["F", "18f", 0.0669, 0.2346, 0.6657]], "relaxed_in": "r²SCAN", "starting_structure": "a calculated one from the Materials Project"}, "values": {"highest_mode_slope_cm-1_per_GPa": 3.4, "highest_mode_gruneisen_parameter": 0.25, "least_gruneisen_parameter_of_modes_from_50_cm-1": 0.16, "modes": [{"frequency_cm-1": 97, "symmetry": "Eu", "allowed_in": "infrared", "gruneisen_parameter": 2.9, "slope_cm-1_per_GPa": 6.6, "kinetic_energy_and_motion": "Ba 62%, F 21%, Sn 17%"}, {"frequency_cm-1": 101, "symmetry": "Ag", "allowed_in": "Raman", "gruneisen_parameter": 6.8, "slope_cm-1_per_GPa": 16.0, "kinetic_energy_and_motion": "F 100%; turns SnF₆ groups"}, {"frequency_cm-1": 110, "symmetry": "Au", "allowed_in": "infrared", "gruneisen_parameter": 2.8, "slope_cm-1_per_GPa": 7.2, "kinetic_energy_and_motion": "Ba 61%, F 28%"}, {"frequency_cm-1": 146, "symmetry": "Eg", "allowed_in": "Raman", "gruneisen_parameter": 3.1, "slope_cm-1_per_GPa": 10.6, "kinetic_energy_and_motion": "F 100%; turns SnF₆ groups"}, {"frequency_cm-1": 191, "symmetry": "Eu", "allowed_in": "infrared", "gruneisen_parameter": 0.54, "slope_cm-1_per_GPa": 2.4, "kinetic_energy_and_motion": "F 86%; bends SnF₆ groups"}, {"frequency_cm-1": 192, "symmetry": "Au", "allowed_in": "infrared", "gruneisen_parameter": 0.16, "slope_cm-1_per_GPa": 0.7, "kinetic_energy_and_motion": "F 99%; bends SnF₆ groups"}, {"frequency_cm-1": 218, "symmetry": "Eu", "allowed_in": "infrared", "gruneisen_parameter": 0.61, "slope_cm-1_per_GPa": 3.1, "kinetic_energy_and_motion": "F 81%, Sn 19%; bends SnF₆ groups"}, {"frequency_cm-1": 249, "symmetry": "Ag", "allowed_in": "Raman", "gruneisen_parameter": 0.57, "slope_cm-1_per_GPa": 3.3, "kinetic_energy_and_motion": "F 100%; bends SnF₆ groups"}, {"frequency_cm-1": 263, "symmetry": "Au", "allowed_in": "infrared", "gruneisen_parameter": 0.36, "slope_cm-1_per_GPa": 2.2, "kinetic_energy_and_motion": "F 63%, Sn 35%; bends SnF₆ groups"}, {"frequency_cm-1": 272, "symmetry": "Eg", "allowed_in": "Raman", "gruneisen_parameter": 0.92, "slope_cm-1_per_GPa": 5.8, "kinetic_energy_and_motion": "F 100%; bends SnF₆ groups"}, {"frequency_cm-1": 475, "symmetry": "Eg", "allowed_in": "Raman", "gruneisen_parameter": 0.37, "slope_cm-1_per_GPa": 4.1, "kinetic_energy_and_motion": "F 100%; stretches Sn–F antisymmetrically"}, {"frequency_cm-1": 531, "symmetry": "Eu", "allowed_in": "infrared", "gruneisen_parameter": 0.29, "slope_cm-1_per_GPa": 3.6, "kinetic_energy_and_motion": "F 81%, Sn 19%; stretches Sn–F antisymmetrically"}, {"frequency_cm-1": 551, "symmetry": "Au", "allowed_in": "infrared", "gruneisen_parameter": 0.38, "slope_cm-1_per_GPa": 4.8, "kinetic_energy_and_motion": "F 79%, Sn 21%; stretches Sn–F antisymmetrically"}, {"frequency_cm-1": 575, "symmetry": "Ag", "allowed_in": "Raman", "gruneisen_parameter": 0.25, "slope_cm-1_per_GPa": 3.4, "kinetic_energy_and_motion": "F 100%; stretches Sn–F symmetrically"}], "bulk_modulus_GPa": 43, "percent_change_of_axes_for_1_percent_of_volume": {"a": 0.36, "c": 0.28}}, "ground_state": {"method": "r²SCAN", "program": "dft", "energy_above_hull_meV_per_atom": 0, "magnetic_order": "none"}, "notes_on_the_results": {"notes": ["A separate calculation of its harmonic spectrum, by frozen waves, found no imaginary mode at its own wavevectors."]}, "run_times": {"this_property": ["r²SCAN relaxation in a fixed cell, 5 runs (8 atoms, 320 k-points): from 5 s (3 steps) to 12 s (4 steps) on 16 vCPUs (AMD EPYC), summing to 35 s.", "r²SCAN DFPT Γ-point phonons with their ground state, 3 runs (8 atoms, 81 k-points): 9 to 11 s each on 16 vCPUs (AMD EPYC), summing to 30 s.", "Together these used 17 vCPU-minutes."]}}